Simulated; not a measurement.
{"formula": "Zn2SeS", "space_group": "R3m", "property": "surface energy and band edges", "of": {"face": "(0 2 -2 1)", "terminations": ["Zn, with S at 0.21 Å beneath it as cut", "Se, with Zn at 0.21 Å beneath it as cut"]}, "method": {"name": "r²SCAN on a slab", "program": "dft"}, "notes": ["The cut breaks 6.0 Zn–S (2.37 Å) and 4.0 Zn–Se (2.42 Å) bonds per nm², for the two new faces together.", "The slab's two sides differ, so its energy and stress are their means, and any pair of numbers is in the order of the terminations.", "The slab is bare and stoichiometric. A learned potential (PET-OMat) chose its cut.", "The remaining notes are on the crystal's structure and ground state.", "The gap in r²SCAN is typically 20 to 30% too narrow, by our tests."], "caution": "Some of these results are doubtful; see the notes after them.", "structure": {"cell": {"a": 3.908, "c": 19.163}, "sites": [["Zn", "3a", 0, 0, 0], ["Zn", "3a", 0, 0, 0.4926], ["Se", "3a", 0, 0, 0.6207], ["S", "3a", 0, 0, 0.1216]], "relaxed_in": "r²SCAN", "starting_structure": "a calculated one from the Materials Project", "slab": {"atoms": 40, "thickness_A": 16.9, "surface_cell": {"a": 3.91, "b": 12.97, "gamma": 98.7}}}, "values": {"mean_surface_energy_J_per_m2": null, "ionisation_energy_eV": null, "electron_affinity_eV": null}, "ground_state": {"method": "r²SCAN", "program": "dft", "energy_above_hull_meV_per_atom": 13, "magnetic_order": "none"}, "notes_on_the_results": {"notes": ["As cut, the slab has an electric field inside, from a polar cut or from charge that passes between its sides, and it wasn't relaxed. Another termination of this face needn't have one. Such a field tilts a slab's levels, and makes its energy depend on its thickness. So its figures are unreliable, and none is given as a value."], "on_the_method": {"known_error": "None applies, since it gives no value."}}, "run_times": {"this_property": ["The learned potential PET-OMat, first guess at the structure, which DFT may not use (4 atoms): 6 s on 4 vCPUs (Intel Xeon).", "The learned potential PET-OMat, screening and relaxations of candidate slabs, 4 runs (at most 128 atoms): from 19 s (1 face) to 3.1 min (12 faces) on 16 vCPUs, summing to 7.1 min.", "r²SCAN relaxation in a fixed cell, 4 runs (cell with vacuum): from 19 s (28 atoms, 9 k-points, 3 steps) to 48 s (40 atoms, 10 k-points, 5 steps) on 16 vCPUs (AMD EPYC), summing to 2.3 min.", "r²SCAN single point, 10 runs: from 9 s (4 atoms, 117 k-points) to 1.7 min (4 atoms, 2,730 k-points) on 4 vCPUs (AMD EPYC), summing to 6.9 min.", "r²SCAN single point, 9 runs (cell with vacuum): from 21 s (40 atoms, 9 k-points) to 3.4 min (40 atoms, 70 k-points) on 16 vCPUs (AMD EPYC), summing to 12 min.", "r²SCAN single point with band energies, 2 runs (40 atoms, cell with vacuum): 48 s (9 k-points, bands at 20 k-points) and 58 s (12 k-points, bands at 21 k-points) on 16 vCPUs (AMD EPYC).", "r²SCAN single point with band energies (4 atoms, 108 k-points, bands at 1 k-point): 5 s on 4 vCPUs (AMD EPYC).", "HSE06 single point (4 atoms, 108 k-points): 9 s on 16 vCPUs (AMD EPYC).", "HSE06 single point, 2 runs (28 atoms, cell with vacuum): 5.5 min (4 k-points) and 6.4 min (8 k-points) on 16 vCPUs (AMD EPYC).", "Together these used 9.7 vCPU-hours.", "These runs were for 5 cuts of its faces together."]}}